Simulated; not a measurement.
{"formula": "Sr2CoSbO6", "space_group": "C2/m", "property": "band gap and magnetic moments under pressure", "method": {"name": "r²SCAN+U (U = 2.3 eV on Co), from cells of slightly less and more volume with the shape and atoms relaxed, at 0 K", "program": "dft", "known_error": "In our tests of r²SCAN on nine mostly stiff crystals without moments, the gap's dE/d ln V was on average 1.0 eV from the measured one and its dE/dP 7 meV per GPa, though a soft crystal's error per GPa can be many times that, and those tests say nothing of a magnet's slopes."}, "notes": ["The slopes leave out spin–orbit coupling, which can change them.", "The remaining notes are on the crystal's structure and ground state.", "In our tests on oxides, the gap in r²SCAN with a U missed measured ones by 0.5 eV on average, and was about as often too wide as too narrow.", "r²SCAN+U can choose the wrong magnetic order, or give one to a crystal that really has none."], "caution": "Some of these results are doubtful; see the notes after them.", "values": {"gap_slope_with_pressure_meV_per_GPa": null, "gap_slope_with_log_volume_eV": null, "least_direct_gap_slope_with_log_volume_eV": null, "log_moment_slope_with_log_volume": 0.01, "hydrostatic_bulk_modulus_GPa": 154}, "structure": {"cell": {"a": 9.544, "b": 5.648, "c": 5.687, "beta": 126.13}, "sites": [["Sr", "4i", 0.2497, 0, 0.7481], ["Co", "2a", 0, 0, 0], ["Sb", "2d", 0, 0.5, 0.5], ["O", "4i", 0.2435, 0, 0.1934], ["O", "8j", 0.0271, 0.2548, 0.2837]], "relaxed_in": "r²SCAN+U (U = 2.3 eV on Co)", "starting_structure": "a calculated one from the Materials Project"}, "ground_state": {"method": "r²SCAN+U", "program": "dft", "energy_above_hull_meV_per_atom": 5, "band_gap_eV": 1.58, "band_gap_with_spin_orbit_eV": 1.57, "magnetic_order": "antiferromagnetic", "kind_of_order_is_decided_in_this_method": false}, "notes_on_the_results": {"notes": ["With 2% less and more volume (steps of 0.02 in ln V), and the shape and atoms relaxed, in the same magnetic order, the pressure changes by +3.24 and −2.90 GPa, which is a bulk modulus of 154 GPa. Each 1% of volume changes a by 0.25%, b by 0.41% and c by 0.36%, and the angles too.", "The r²SCAN+U gap changes by −22 meV when squeezed and by −21 meV when stretched. Those make no single slope. The squeezed side alone gives a dE/d ln V of 1.10 eV and the stretched side −1.04, and neither counts as a result.", "The least direct gap changes by −20 meV when squeezed and by −12 meV when stretched. Those make no single slope. The squeezed side alone gives a dE/d ln V of 0.98 eV and the stretched side −0.59, and neither counts as a result.", "The integral of the spin density's size, which is 0.38 μB per atom, changes by −0.01% when squeezed and by +0.02% when stretched, so d ln m/d ln V is 0.01.", "Its elastic constants didn't settle whether the structure is mechanically stable, and these results are for it with its symmetry kept."]}, "run_times": {"this_property": ["r²SCAN+U relaxation in a fixed cell, 7 runs (20 atoms, 150 k-points, spin-polarised): from 26 s (2 steps) to 53 s (4 steps) on 16 vCPUs (AMD EPYC), summing to 5.2 min.", "r²SCAN+U single point with band energies, 3 runs (20 atoms, 150 k-points, bands at 59 k-points, spin-polarised): 21 to 25 s each on 16 vCPUs (AMD EPYC), summing to 68 s.", "Together these used 1.7 vCPU-hours."]}}